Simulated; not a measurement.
{"formula": "Ti2NbAu", "space_group": "P4/mmm", "property": "Bader charges", "method": {"name": "r²SCAN, with Bader's analysis of the density", "program": "our DFT code", "known_error": "In our tests on over 100 crystals, our DFT code's and VASP's mean charges of an element differed by 0.01 e in the median, and by about 0.3 e at most, in perchlorates, where our DFT code's match a calculation with all the electrons."}, "notes": ["A Bader charge is not an oxidation state: in a salt it's usually smaller, and in an alloy it also counts how the atoms share the space.", "Our own script averages the atoms' charges, and gives any maximum of the density on a bond between two like atoms of a non-metal or metalloid to those atoms.", "Electrons between the atoms, as in an electride, count as an atom's unless the density has a maximum there.", "The values leave out spin–orbit coupling."], "caution": "The crystal's structure or ground state is in some doubt; see the notes after the results.", "structure": {"cell": {"a": 3.271, "c": 6.352}, "sites": [["Ti", "2g", 0, 0, 0.2419], ["Nb", "1c", 0.5, 0.5, 0], ["Au", "1d", 0.5, 0.5, 0.5]], "relaxed_in": "r²SCAN", "starting_structure": "a calculated one from the Alexandria database"}, "values": {"mean_charges_e": {"Ti": 1.05, "Nb": -0.56, "Au": -1.54}, "mean_basin_volumes_Å3": {"Ti": 11.6, "Nb": 20.5, "Au": 24.3}}, "ground_state": {"method": "r²SCAN", "program": "our DFT code", "energy_above_hull_meV_per_atom": 54, "magnetic_order": "none"}, "notes_on_the_results": {"notes": ["The remaining notes are on the crystal's structure and ground state.", "The crystal lies 54 meV per atom above another structure of this formula, one from our own calculations in space group Ama2."]}, "run_times": {"this_property": ["Our DFT code, r²SCAN single point with Bader charges (4 atoms, 3,150 k-points): 19 s on 4 vCPUs (AMD EPYC)."]}}